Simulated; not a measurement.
{"formula": "C5H11NO5", "space_group": "Cc", "property": "electric field gradients and quadrupole couplings", "method": {"name": "r²SCAN+rVV10", "program": "dft", "known_error": "In our tests on 74 crystals, 83 quadrupole couplings of various elements lay typically 10% from the measured ones, and within 25% four times in five, though small ones can be far off."}, "notes": ["The gradients are for atoms at rest. Vzz is the tensor's principal value of largest size. A coupling is the size of eQVzz/h, for the isotope's tabulated quadrupole moment Q (Stone, IAEA, INDC(NDS)-0833, 2021). A site's number counts its element's sites in the structure's order.", "Our tests had no ²H, and no ¹⁴N in a molecule. Where water or a CH₃, NH₃ or NH₄ group turns, a measured coupling is an average, and can be far smaller.", "The remaining notes are on the crystal's structure and ground state.", "In a crystal of molecules, the gap in r²SCAN+rVV10 was typically 35 to 45% narrower than by G₀W₀ in our tests."], "caution": "Some of these results are doubtful; see the notes after them.", "values": {"sites": {"C1": {"Vzz_1e21_V_per_m2": 3.93, "asymmetry": 0.12}, "C2": {"Vzz_1e21_V_per_m2": 3.6, "asymmetry": 0.31}, "C3": {"Vzz_1e21_V_per_m2": 3.79, "asymmetry": 0.24}, "C4": {"Vzz_1e21_V_per_m2": 3.92, "asymmetry": 0.74}, "C5": {"Vzz_1e21_V_per_m2": 1.34, "asymmetry": 0.79}, "H1": {"Vzz_1e21_V_per_m2": 2.7, "asymmetry": 0.08, "isotope": "2H", "quadrupole_coupling_size_MHz": 0.187, "highest_NQR_line_MHz": 0.144}, "H2": {"Vzz_1e21_V_per_m2": 2.68, "asymmetry": 0.05, "isotope": "2H", "quadrupole_coupling_size_MHz": 0.185, "highest_NQR_line_MHz": 0.141}, "H3": {"Vzz_1e21_V_per_m2": 2.29, "asymmetry": 0.05, "isotope": "2H", "quadrupole_coupling_size_MHz": 0.158, "highest_NQR_line_MHz": 0.121}, "H4": {"Vzz_1e21_V_per_m2": 2.61, "asymmetry": 0.02, "isotope": "2H", "quadrupole_coupling_size_MHz": 0.18, "highest_NQR_line_MHz": 0.136}, "H5": {"Vzz_1e21_V_per_m2": 1.86, "asymmetry": 0.15, "isotope": "2H", "quadrupole_coupling_size_MHz": 0.129, "highest_NQR_line_MHz": 0.101}, "H6": {"Vzz_1e21_V_per_m2": 2.61, "asymmetry": 0.04, "isotope": "2H", "quadrupole_coupling_size_MHz": 0.181, "highest_NQR_line_MHz": 0.137}, "H7": {"Vzz_1e21_V_per_m2": 3.08, "asymmetry": 0.12, "isotope": "2H", "quadrupole_coupling_size_MHz": 0.213, "highest_NQR_line_MHz": 0.166}, "H8": {"Vzz_1e21_V_per_m2": 3.37, "asymmetry": 0.12, "isotope": "2H", "quadrupole_coupling_size_MHz": 0.233, "highest_NQR_line_MHz": 0.182}, "H9": {"Vzz_1e21_V_per_m2": 2.78, "asymmetry": 0.07, "isotope": "2H", "quadrupole_coupling_size_MHz": 0.192, "highest_NQR_line_MHz": 0.147}, "H10": {"Vzz_1e21_V_per_m2": 2.74, "asymmetry": 0.08, "isotope": "2H", "quadrupole_coupling_size_MHz": 0.189, "highest_NQR_line_MHz": 0.146}, "H11": {"Vzz_1e21_V_per_m2": 2.56, "asymmetry": 0.1, "isotope": "2H", "quadrupole_coupling_size_MHz": 0.177, "highest_NQR_line_MHz": 0.137}, "O1": {"Vzz_1e21_V_per_m2": -14.7, "asymmetry": 0.07, "isotope": "17O", "quadrupole_coupling_size_MHz": 9.12, "highest_NQR_line_MHz": 2.73}, "O2": {"Vzz_1e21_V_per_m2": -11.6, "asymmetry": 0.6, "isotope": "17O", "quadrupole_coupling_size_MHz": 7.16, "highest_NQR_line_MHz": 2.02}, "O3": {"Vzz_1e21_V_per_m2": 12.0, "asymmetry": 0.18, "isotope": "17O", "quadrupole_coupling_size_MHz": 7.44, "highest_NQR_line_MHz": 2.22}, "O4": {"Vzz_1e21_V_per_m2": -11.7, "asymmetry": 0.89, "isotope": "17O", "quadrupole_coupling_size_MHz": 7.25, "highest_NQR_line_MHz": 1.95}, "O5": {"Vzz_1e21_V_per_m2": -11.9, "asymmetry": 0.67, "isotope": "17O", "quadrupole_coupling_size_MHz": 7.4, "highest_NQR_line_MHz": 2.07}, "N": {"Vzz_1e21_V_per_m2": -2.66, "asymmetry": 0.93, "Vzz_axis": "along c", "isotope": "14N", "quadrupole_coupling_size_MHz": 1.31, "highest_NQR_line_MHz": 1.29}}}, "structure": {"cell": {"a": 9.204, "b": 10.553, "c": 7.815, "beta": 112.62}, "sites": [["C", "4a", 0, 0.035, 0], ["C", "4a", 0.0672, 0.2638, 0.0188], ["C", "4a", 0.0754, 0.3165, 0.2043], ["C", "4a", 0.1219, 0.3121, 0.7374], ["C", "4a", 0.16, 0.3463, 0.9374], ["H", "4a", 0.051, 0.0594, 0.5163], ["H", "4a", 0.1275, 0.4457, 0.9404], ["H", "4a", 0.1924, 0.1095, 0.9633], ["H", "4a", 0.2022, 0.117, 0.1805], ["H", "4a", 0.193, 0.323, 0.5374], ["H", "4a", 0.2864, 0.338, 1.0165], ["H", "4a", 0.3685, 0.0292, 0.4848], ["H", "4a", 0.3737, 0.056, 0.8237], ["H", "4a", 0.4172, 0.4507, 0.3582], ["H", "4a", 0.4406, 0.4521, 0.5952], ["H", "4a", 0.4442, 0.2392, 0.4236], ["O", "4a", 0.007, 0.2489, 0.647], ["O", "4a", 0.1725, 0.2667, 0.3489], ["O", "4a", 0.2233, 0.3562, 0.6706], ["O", "4a", 0.3006, 0.014, 0.8696], ["O", "4a", 0.4861, 0.0916, 0.6955], ["N", "4a", 0.1272, 0.1307, 0.0434]], "relaxed_in": "r²SCAN+rVV10", "starting_structure": "a measured one from the Crystallography Open Database"}, "ground_state": {"method": "r²SCAN+rVV10", "program": "dft", "energy_above_hull_meV_per_atom": 112, "magnetic_order": "none"}, "notes_on_the_results": {"notes": ["By Löwdin's projections, N's p orbital along the axis of Vzz holds 1.42 electrons, and the two across it 1.27 each on average. These counts move charge from anions to cations, so they compare only between sites with like neighbours, and to about 0.03 electron. In our tests an imbalance of under 0.2 electron followed the gradient poorly.", "Where the asymmetry is near 1, Vzz's sign and axis say little."]}, "run_times": {"this_property": ["r²SCAN+rVV10 single point with electric field gradients (44 atoms, 120 k-points): 18 s on 16 vCPUs (AMD EPYC).", "r²SCAN+rVV10 single point (44 atoms, 120 k-points): 27 s on 16 vCPUs (AMD EPYC).", "Together these used 12 vCPU-minutes."]}}